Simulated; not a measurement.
{"formula": "La2Ni4Ge3Sb", "space_group": "P4mm", "property": "relaxed structure and formation energy", "method": {"name": "r²SCAN", "program": "dft", "known_error": "On alloys and other crystals with few anions or none in our tests, it missed measured formation enthalpies by 0.05 eV per atom and volumes by 1.5% on average. Its competing phases and elements may have used any of our builds. Put on one zero, their energies agreed within 0.13 meV per atom in nine of ten, but about one magnetic run in fifty ended in another state."}, "notes": ["A learned potential took the relaxation's first steps, and DFT finished it. No distortion of lower symmetry was looked for, except any that an order of spins or orbitals brings, so the crystal may be unstable against one.", "The values with spin–orbit coupling rest on a further run, with no atom moved. All the others leave it out.", "The hull is built from a list of measured and predicted phases of these elements, in the same method. Most of those were relaxed by a learned potential and then loosely by DFT, which in a few left the potential's cell as it was.", "In our tests the cohesive energies of 22 transition metals missed by 0.4 eV per atom on average, and a compound carries its elements' errors in proportion.", "The states at the Fermi level are averaged over about 0.1 eV.", "A label such as La1 counts that element's sites, in the structure's order.", "Our list of phases has no other structure of this formula, so none was compared."], "structure": {"cell": {"a": 4.233, "c": 10.123}, "sites": [["La", "1a", 0, 0, 0], ["La", "1b", 0.5, 0.5, 0.486], ["Ni", "2c", 0.5, 0, 0.242], ["Ni", "2c", 0.5, 0, 0.7242], ["Ge", "1a", 0, 0, 0.3518], ["Ge", "1a", 0, 0, 0.6169], ["Ge", "1b", 0.5, 0.5, 0.1387], ["Sb", "1b", 0.5, 0.5, 0.8562]], "relaxed_in": "r²SCAN", "before_relaxation": {"source": "a calculated one, made by putting other elements into a structure from the Materials Project or the Crystallography Open Database and relaxing it with the learned potential PET-OMat", "space_group": "P4mm", "cell": {"a": 4.238, "c": 10.208}, "sites": [["La", "1a", 0, 0, 0], ["La", "1b", 0.5, 0.5, 0.4865], ["Ni", "2c", 0.5, 0, 0.2431], ["Ni", "2c", 0.5, 0, 0.7242], ["Ge", "1a", 0, 0, 0.3543], ["Ge", "1a", 0, 0, 0.615], ["Ge", "1b", 0.5, 0.5, 0.1368], ["Sb", "1b", 0.5, 0.5, 0.8586]]}}, "values": {"formation_energy_eV_per_atom": -0.704, "energy_above_hull_meV_per_atom": 40, "cohesive_energy_eV_per_atom": 4.77, "band_gap_eV": 0.0, "states_at_fermi_level_per_eV_per_atom": 0.68, "unenhanced_sommerfeld_coefficient_mJ_per_K2_per_mol_of_atoms": 1.61, "density_g_per_cm3": 7.8, "volume_Å3_per_atom": 18.14, "magnetic_order": "none", "formation_energy_with_spin_orbit_eV_per_atom": -0.704, "band_gap_with_spin_orbit_eV": 0.0, "states_at_fermi_level_with_spin_orbit_per_eV_per_atom": 0.68, "dimensions_of_bonding": 3, "is_polar": true, "nearest_neighbours_Å": {"Ni–Ge": 2.36, "Ni–Sb": 2.5, "La–Ni": 3.21}, "neighbours": {"La1": "8 Ni (4 at 3.24 and 4 at 3.50 Å), 4 Ge at 3.31 Å and 4 Sb at 3.33 Å [1 more Ge at 3.56 Å]", "La2": "8 Ni (4 at 3.21 and 4 at 3.25 Å) and 9 Ge (4 at 3.27, 4 at 3.29 and 1 at 3.52 Å)", "Ni1": "4 Ge (2 at 2.36 and 2 at 2.39 Å), 4 Ni at 2.99 Å and 4 La (2 at 3.24 and 2 at 3.25 Å)", "Ni2": "2 Ge at 2.38 Å, 2 Sb at 2.50 Å, 4 Ni at 2.99 Å and 4 La (2 at 3.21 and 2 at 3.50 Å)", "Ge1 and Ge2": "4 Ni at 2.38 to 2.39 Å, 1 Ge at 2.68 Å and 4 La at 3.27 to 3.29 Å [more La from 3.56 Å]", "Ge3": "4 Ni at 2.36 Å, 1 Sb at 2.86 Å and 5 La (4 at 3.31 and 1 at 3.52 Å)", "Sb": "4 Ni at 2.50 Å, 1 Ge at 2.86 Å and 4 La at 3.33 Å [1 more La at 3.75 Å]"}, "lowest_mixture_of_other_formulas": [{"formula": "LaNi5Ge3", "space_group": "Cmcm", "share_of_atoms": 0.6, "formation_energy_eV_per_atom": -0.518, "structure_is_from": "Alexandria"}, {"formula": "LaSb", "space_group": "Fm-3m", "share_of_atoms": 0.2, "formation_energy_eV_per_atom": -1.534, "structure_is_from": "the Materials Project"}, {"formula": "LaNiGe2", "space_group": "Cmcm", "share_of_atoms": 0.133, "formation_energy_eV_per_atom": -0.809, "structure_is_from": "the Materials Project"}, {"formula": "NiGe", "space_group": "Pnma", "share_of_atoms": 0.067, "formation_energy_eV_per_atom": -0.263, "structure_is_from": "the Materials Project"}], "energy_above_that_mixture_meV_per_atom": 40}, "notes_on_the_results": {"notes": ["The formation energy is relative to double hcp La, ferromagnetic fcc Ni, diamond Ge and rhombohedral Sb.", "No lower state came from starting with parallel or opposed spins."]}, "run_times": {"relaxation_and_ground_state": ["The learned potential PET-OMat, first guess at the structure, which DFT may not use (10 atoms): 8 s on 4 vCPUs (Intel Xeon).", "r²SCAN single point, 11 runs (10 atoms): from 6 s (196 k-points, light settings) to 76 s (486 k-points) on 4 vCPUs, summing to 6.2 min.", "r²SCAN relaxation, 2 runs (10 atoms): 42 s (200 k-points, 5 steps) and 51 s (486 k-points, 4 steps) on 4 vCPUs (Intel Xeon).", "r²SCAN single point with band energies (10 atoms, 256 k-points, bands at 126 k-points): 26 s on 4 vCPUs (AMD EPYC 9R45).", "r²SCAN single point with density of states (10 atoms, 147 k-points, 1,176-point k-mesh for the density of states): 20 s on 4 vCPUs (AMD EPYC 9R45).", "r²SCAN+SOC single point with density of states (10 atoms, 147 k-points, 1,176-point k-mesh for the density of states): 2.0 min on 4 vCPUs (Intel Xeon 6975P-C).", "Together these used 42 vCPU-minutes."]}}